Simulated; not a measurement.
{"formula": "BaRh6Sb4", "space_group": "P-6m2", "property": "Bader charges", "method": {"name": "r²SCAN, with Bader's analysis of the density", "program": "our DFT code", "known_error": "In our tests on over 100 crystals, our DFT code's and VASP's mean charges of an element differed by 0.01 e in the median, and by about 0.3 e at most, in perchlorates, where our DFT code's match a calculation with all the electrons."}, "notes": ["Sites are numbered by element in the order of the structure's list, and are given only where an element's atoms differ by 0.05 e or more.", "A Bader charge is not an oxidation state: in a salt it's usually smaller, and in an alloy it also counts how the atoms share the space.", "Our own script averages the atoms' charges, and gives any maximum of the density on a bond between two like atoms of a non-metal or metalloid to those atoms.", "Electrons between the atoms, as in an electride, count as an atom's unless the density has a maximum there.", "The values leave out spin–orbit coupling."], "structure": {"cell": {"a": 7.626, "c": 4.116}, "sites": [["Ba", "1a", 0, 0, 0], ["Rh", "3j", 0.5353, 0.4647, 0], ["Rh", "3k", 0.2055, 0.7945, 0.5], ["Sb", "1c", "1/3", "2/3", 0], ["Sb", "3k", 0.8058, 0.1942, 0.5]], "relaxed_in": "r²SCAN", "starting_structure": "a calculated one, made by putting other elements into a structure from the Materials Project or the Crystallography Open Database and relaxing it with the learned potential PET-OMat"}, "values": {"mean_charges_e": {"Ba": 1.2, "Rh": -0.42, "Sb": 0.33}, "charges_of_unlike_sites_e": {"Rh1": -0.38, "Rh2": -0.46, "Sb1": 0.59, "Sb2": 0.25}, "mean_basin_volumes_Å3": {"Ba": 22.8, "Rh": 18.2, "Sb": 18.9}}, "ground_state": {"method": "r²SCAN", "program": "our DFT code", "energy_above_hull_meV_per_atom": 25, "magnetic_order": "none"}, "run_times": {"this_property": ["Our DFT code, r²SCAN single point with Bader charges (11 atoms, 588 k-points): 63 s on 4 vCPUs (AMD EPYC)."]}}